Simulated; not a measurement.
{"formula": "Ba2ScWO6", "space_group": "R-3m", "property": "infrared spectrum", "method": {"name": "r²SCAN+U (U = 3 eV on W), from the harmonic vibrations at Γ and the Born charges, with those charges from Berry phases, and with the electronic permittivity in HSE06", "program": "dft", "known_error": "In our tests of r²SCAN on 200 measured infrared and Raman lines of 41 crystals, half of the frequencies were within 1.6% and nine in ten within 7%, soft ones worst, but no intensity was compared with a measurement; none of those tests was on a magnet."}, "notes": ["In our tests HSE06's electronic permittivity was 5% below the measured one in MnO, and 7 to 25% below PBEsol+U's in four oxides.", "By symmetry, the optical modes are 3A1g + 4Eg, seen in Raman spectra alone; 4A2u + 5Eu, seen in infrared spectra alone; and A1u + A2g, seen in neither.", "Only a few kinds of bond are examined in naming a mode's motion, so it may also stretch others.", "The magnetic order has less symmetry than the atoms, and the modes are averaged over its domains, so any splitting that it causes is left out.", "The lines are at their harmonic, transverse frequencies. Stability away from Γ wasn't calculated. Intensities are areas, averaged over directions and for a mole of the formula as it's written. A relative one has the largest as 100, and is null where symmetry forbids the line. Brackets give the direction of the field that is absorbed. Only the main shares of the kinetic energy are given.", "The values leave out spin–orbit coupling.", "The remaining notes are on the crystal's structure and ground state.", "The gap in r²SCAN+U may be too narrow, but a U on Mo or W can also open a gap in a crystal that is really a metal.", "The magnetic orders were compared without spin–orbit coupling, which is strong on W, and can change which is lowest.", "r²SCAN+U can choose the wrong magnetic order, or give one to a crystal that really has none.", "A U can give moments to a compound with one d electron that really has none, as it does the metal SrVO₃, and VO₂, whose ions really pair.", "With a U, an order of the d orbitals can distort a crystal far more than it really does."], "caution": "Some of these results are doubtful; see the notes after them.", "structure": {"cell": {"a": 5.835, "c": 14.033}, "sites": [["Ba", "6c", 0, 0, 0.2511], ["Sc", "3a", 0, 0, 0], ["W", "3b", 0, 0, 0.5], ["O", "18h", 0.1625, 0.8375, 0.5793]], "relaxed_in": "r²SCAN+U (U = 3 eV on W)", "starting_structure": "a calculated one, made by putting other elements into a structure from the Materials Project or the Crystallography Open Database and relaxing it with the learned potential PET-OMat"}, "values": {"infrared_active_lines": 9, "strongest_line_cm-1": 235, "its_intensity_km_per_mol": 3366, "total_intensity_km_per_mol": 13194, "highest_polar_longitudinal_frequency_cm-1": 666, "lines": [{"frequency_cm-1": 115, "symmetry": "Eg", "relative_intensity": null, "raman_active": true, "kinetic_energy": "Ba 93%"}, {"frequency_cm-1": 115, "symmetry": "A2g", "relative_intensity": null, "raman_active": false, "kinetic_energy": "O 100%"}, {"frequency_cm-1": 120, "symmetry": "A1g", "relative_intensity": null, "raman_active": true, "kinetic_energy": "Ba 100%"}, {"frequency_cm-1": 128, "symmetry": "Eu (⊥ c)", "relative_intensity": 19, "raman_active": false, "kinetic_energy": "Ba 54%, W 26%, O 18%"}, {"frequency_cm-1": 133, "symmetry": "A2u (∥ c)", "relative_intensity": 7, "raman_active": false, "kinetic_energy": "Ba 54%, W 31%"}, {"frequency_cm-1": 137, "symmetry": "Eg", "relative_intensity": null, "raman_active": true, "kinetic_energy": "O 93%"}, {"frequency_cm-1": 235, "symmetry": "Eu (⊥ c)", "relative_intensity": 100, "raman_active": false, "kinetic_energy": "O 78%"}, {"frequency_cm-1": 248, "symmetry": "A1u", "relative_intensity": null, "raman_active": false, "kinetic_energy": "O 100%"}, {"frequency_cm-1": 254, "symmetry": "A2u (∥ c)", "relative_intensity": 92, "raman_active": false, "kinetic_energy": "O 65%, Sc 23%"}, {"frequency_cm-1": 289, "symmetry": "Eg", "relative_intensity": null, "raman_active": true, "kinetic_energy": "O 100%", "motion": "stretches W–O and Sc–O"}, {"frequency_cm-1": 299, "symmetry": "Eu (⊥ c)", "relative_intensity": 52, "raman_active": false, "kinetic_energy": "Sc 54%, O 45%"}, {"frequency_cm-1": 311, "symmetry": "A2u (∥ c)", "relative_intensity": 0, "raman_active": false, "kinetic_energy": "Sc 66%, W 24%"}, {"frequency_cm-1": 326, "symmetry": "Eu (⊥ c)", "relative_intensity": 12, "raman_active": false, "kinetic_energy": "O 46%, W 29%, Sc 25%"}, {"frequency_cm-1": 389, "symmetry": "A1g", "relative_intensity": null, "raman_active": true, "kinetic_energy": "O 100%"}, {"frequency_cm-1": 418, "symmetry": "Eg", "relative_intensity": null, "raman_active": true, "kinetic_energy": "O 100%"}, {"frequency_cm-1": 514, "symmetry": "A2u (∥ c)", "relative_intensity": 36, "raman_active": false, "kinetic_energy": "O 98%", "motion": "stretches W–O and Sc–O"}, {"frequency_cm-1": 532, "symmetry": "Eu (⊥ c)", "relative_intensity": 74, "raman_active": false, "kinetic_energy": "O 98%", "motion": "stretches W–O and Sc–O"}, {"frequency_cm-1": 793, "symmetry": "A1g", "relative_intensity": null, "raman_active": true, "kinetic_energy": "O 100%", "motion": "stretches W–O and Sc–O"}]}, "ground_state": {"method": "r²SCAN+U", "program": "dft", "energy_above_hull_meV_per_atom": 14, "magnetic_order": "antiferromagnetic"}, "notes_on_the_results": {"notes": ["The second strongest line, at 254 cm⁻¹, is 92% as strong as the strongest, so a small error could make them change places.", "The Born charges, as means over directions and each element's atoms, are 2.77 for Ba, 5.08 for Sc, 6.29 for W and −2.82 for O. A line's dipole needn't follow from the mean Born charges, since their principal values run from −4.64 to −1.82 for O.", "The remaining notes are on the crystal's structure and ground state.", "The crystal's relaxation began in space group I4/mmm with 10 atoms in the primitive cell, and didn't keep that symmetry.", "The lowest calculated mixture of competing phases rests on the fitted energy of W, with which that metal's compounds are usually off by 0.1 eV for each of its atoms, and seldom by over 0.3. Alloys and other metal-rich compounds of W are left out in r²SCAN+U, and one of them might lower the mixture."]}, "run_times": {"this_property": ["r²SCAN+U finite-difference Γ-point phonons with their ground state (20 atoms, 96 k-points, spin-polarised): 26 min on 16 vCPUs (AMD EPYC).", "r²SCAN+U single point with Berry-phase polarisation, 31 runs (20 atoms, 196 k-points, spin-polarised): 37 to 97 s each on 16 vCPUs, summing to 37 min.", "HSE06 single point (20 atoms, 32 k-points, spin-polarised): 21 min on 16 vCPUs (AMD EPYC).", "HSE06 DFPT permittivity and Born charges with their ground state (20 atoms, 32 k-points, further k-points of its own for the field's response, spin-polarised): 25 min on 32 vCPUs (AMD EPYC).", "Together these used 36 vCPU-hours."]}}